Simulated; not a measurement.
{"formula": "RbThTe2Br", "space_group": "P2_1/m", "property": "electric field gradients and quadrupole couplings", "method": {"name": "r²SCAN+rVV10", "program": "dft", "known_error": "In our tests on 74 crystals, 83 quadrupole couplings of various elements lay typically 10% from the measured ones, and within 25% four times in five, though small ones can be far off."}, "notes": ["The gradients are for atoms at rest. Vzz is the tensor's principal value of largest size. A coupling is the size of eQVzz/h, for the isotope's tabulated quadrupole moment Q (Stone, IAEA, INDC(NDS)-0833, 2021). A site's number counts its element's sites in the structure's order.", "Spin–orbit coupling is left out, which can move the gradients at and beside Th and Te. In our tests it moved some heavy elements' by next to nothing, and Bi's in Bi₂Se₃ by over half.", "We haven't compared a gradient at Th with measurement, so the known error doesn't cover it.", "The remaining notes are on the crystal's structure and ground state.", "The gap in r²SCAN+rVV10 is typically 20 to 30% too narrow, by our tests."], "caution": "The crystal's structure or ground state is in some doubt; see the notes after the results.", "structure": {"cell": {"a": 9.666, "b": 4.558, "c": 9.737, "beta": 105.25}, "sites": [["Rb", "2e", 0.2278, 0.25, 0.3077], ["Th", "2e", 0.339, 0.25, 0.815], ["Te", "2e", 0.6275, 0.25, 0.385], ["Te", "2e", 0.6762, 0.25, 0.9599], ["Br", "2e", 0.0364, 0.25, 0.7167]], "relaxed_in": "r²SCAN+rVV10", "starting_structure": "a calculated one from the Alexandria database"}, "values": {"sites": {"Rb": {"Vzz_1e21_V_per_m2": -1.57, "asymmetry": 0.29, "isotope": "87Rb", "quadrupole_coupling_size_MHz": 5.06, "highest_NQR_line_MHz": 2.56}, "Th": {"Vzz_1e21_V_per_m2": 5.73, "asymmetry": 0.07, "isotope": "229Th", "quadrupole_coupling_size_MHz": 431, "highest_NQR_line_MHz": 129}, "Te1": {"Vzz_1e21_V_per_m2": -1.42, "asymmetry": 0.66}, "Te2": {"Vzz_1e21_V_per_m2": -1.97, "asymmetry": 0.7}, "Br": {"Vzz_1e21_V_per_m2": 7.51, "asymmetry": 0.1, "Vzz_axis": "towards a neighbouring Th", "isotope": "79Br", "quadrupole_coupling_size_MHz": 56.1, "highest_NQR_line_MHz": 28.1}}}, "ground_state": {"method": "r²SCAN+rVV10", "program": "dft", "energy_above_hull_meV_per_atom": 47, "magnetic_order": "none"}, "notes_on_the_results": {"notes": ["By Löwdin's projections, Br's p orbital along the axis of Vzz holds 1.74 electrons, and the two across it 1.86 each on average. These counts move charge from anions to cations, so they compare only between sites with like neighbours, and to about 0.03 electron. In our tests an imbalance of under 0.2 electron followed the gradient poorly.", "The remaining notes are on the crystal's structure and ground state.", "The crystal's relaxation moved far from the starting structure."]}, "run_times": {"this_property": ["r²SCAN+rVV10 single point with electric field gradients (10 atoms, 100 k-points): 14 s on 16 vCPUs (Intel Xeon).", "r²SCAN+rVV10 single point (10 atoms, 100 k-points): 19 s on 16 vCPUs (Intel Xeon).", "Together these used 8.8 vCPU-minutes."]}}